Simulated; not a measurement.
{"material": "amorphous SiO₂/largely crystalline HfO₂ with an oxide layer of 75% Ga and 25% La", "family": "dipole layers between amorphous silica and largely crystalline hafnia", "design": {"dopant": "Ga", "codopant": "La", "share": 25}, "added_cations_1e14_per_cm2": {"Ga": 5.44, "La": 1.81}, "method": "Learned potentials made this structure. NEP89 quenched the two films, and PET-MAD relaxed them, and then, with every mass set to 25 u, melted the middle of the stack at 5000 K, held it at 3200 K for 4.5 ps, cooled it to 1400 K in 9 ps and then to 100 K, and relaxed it. r²SCAN at 500 eV (PAW, Γ point, dipole correction) then relaxed it for up to 12 steps, towards 0.12 eV/Å. Atoms tagged 0 stayed where the potentials put them, and those tagged 2 moved as one body. The undoped stacks' and crystalline oxides' values were calculated beforehand in the DFT code, with the same PAW files. A threshold shift is the vacuum step of a blank, which is the same stack with a layer of HfO₂, less this stack's.", "check_against_measurements": "This method missed its check: for six elements, differences between mean shifts were 0.32 V off, where 0.25 was allowed and predicting no change gives 0.44. That supports a large change's direction, and not its size. The other quantities are unchecked. No measured shift was compared for Ga.", "limits": "There is no silicon channel, gate metal or fixed charge, and the layer was put at the interface by hand. The potentials have no explicit long-range electrostatics. PET-MAD's energies favour large dipoles more than r²SCAN's do, so it probably exaggerates differences between layers. The slab's free faces can set its gap. The melt's height is fixed by an assumed volume for each oxide, which the added thickness mostly repeats.", "note": "This is one small glass. Its step scatters from glass to glass by 0.6 to 1.2 V, depending on the layer, so only the mean of many is a prediction. A state's shares are as the DFT code divides it among the atoms, and another division would give other shares.", "zero_of_the_shifts": "The blank only adds HfO₂ to HfO₂, which should shift nothing, yet its vacuum step lies 0.26 ± 0.05 V from that of the stack with no layer, for an unknown cause. So the zero of these shifts is unsure by about that much, and those from the blank were mostly more negative than the measured ones. This layer's mean shift is negative from the blank and positive from the stack with no layer, so the calculation doesn't show which way it moves a threshold.", "threshold_shift_of_all_cells_V": {"mean": -0.151, "standard_error": 0.07, "cells": 128, "mean_from_the_stack_with_no_layer": 0.114}, "r2SCAN": {"vacuum_step_hafnia_less_silica_eV": -1.971, "slab_gap_eV": 3.867, "highest_filled_state_shares": {"O": 0.95, "Si": 0.03, "Hf": 0.0, "Ga": 0.01, "La": 0.0}, "lowest_empty_state_shares": {"O": 0.46, "Si": 0.0, "Hf": 0.49, "Ga": 0.04, "La": 0.01}, "threshold_shift_V": 0.509, "largest_force_left_eV_per_angstrom": 0.067, "dopants": {"Ga": {"effective_coordination_number": 4.03, "oxygen_bond_angstrom": 1.862, "share_of_its_oxygens_on_Si": 0.4, "share_of_its_oxygens_on_Hf": 0.5}, "La": {"effective_coordination_number": 6.37, "oxygen_bond_angstrom": 2.509, "share_of_its_oxygens_on_Si": 0.33, "share_of_its_oxygens_on_Hf": 0.67}}, "Si_O_Si_bridges": 42, "oxygens_on_one_Si": 12, "O_O_bonds": 0}, "structure_from_the_learned_potentials": {"cell_angstrom": [10.5, 10.5, 29.0], "elements": "O Si O O O O O O O O O O O Si Si Si O O Si Si O O O O Si Si O Si Si O Si O Si O O O O Si O Si Si O O O Si O O O O O Si O O O O O O O Si O Si O Si O O Si Si Si Si O O O Hf O O Hf Hf O O O O O O O O O O O O Hf O O O Hf O Hf O O O O O O Hf O Hf O O Hf Hf Hf O O Hf O O O Hf Hf O O O O Hf O Hf Hf O Hf O Hf O Hf O O Hf Hf O O O Hf O O O Hf O Ga La O O Ga O O O O O Ga Ga Ga O Ga La O O O", "tags": "01100111000100001100110111110001100100111000001010010110000111100011001111121122222111212221111211212221112211212222112211212122112221122211121211111111111111111111", "positions_angstrom": [[9.02, 7.674, 6.232], [7.988, 8.304, 12.512], [3.184, 7.644, 10.936], [6.569, 7.898, 8.841], [5.704, 0.952, 7.883], [5.078, 0.202, 14.342], [6.935, 7.071, 12.746], [2.339, 1.186, 10.485], [7.184, 9.766, 6.294], [5.627, 4.313, 5.666], [6.888, 3.154, 7.55], [1.449, 2.324, 12.58], [9.786, 10.264, 6.191], [10.114, 6.482, 6.57], [3.222, 9.884, 6.512], [6.782, 3.162, 5.922], [9.369, 7.955, 13.353], [2.061, 7.761, 13.415], [4.653, 4.762, 6.931], [9.652, 3.538, 6.206], [5.7, 6.105, 10.556], [0.713, 6.944, 10.632], [3.261, 10.345, 8.064], [5.729, 2.351, 9.941], [5.864, 5.999, 12.16], [1.922, 7.786, 9.915], [1.693, 9.359, 9.73], [0.369, 4.651, 13.997], [9.175, 4.836, 8.828], [6.327, 1.685, 5.431], [5.993, 0.391, 6.359], [7.091, 10.488, 10.022], [4.433, 10.277, 12.92], [0.166, 2.249, 6.065], [3.303, 5.57, 6.507], [10.492, 5.364, 12.61], [5.41, 5.811, 7.897], [2.508, 6.942, 6.924], [4.989, 0.247, 11.488], [5.989, 3.057, 12.942], [7.638, 9.01, 9.524], [2.224, 7.022, 8.516], [3.272, 8.268, 6.431], [9.987, 6.098, 8.162], [8.67, 9.215, 6.722], [1.891, 0.118, 5.89], [8.244, 8.378, 10.897], [4.352, 3.371, 7.768], [6.844, 1.914, 12.119], [10.084, 5.055, 5.759], [0.534, 0.724, 6.594], [10.001, 4.567, 10.195], [1.067, 7.062, 6.212], [4.471, 8.663, 13.001], [6.46, 4.564, 12.57], [8.748, 9.251, 8.344], [8.274, 3.358, 5.35], [9.363, 3.619, 7.789], [5.638, 2.512, 8.356], [2.868, 0.174, 13.001], [6.226, 1.075, 10.867], [4.341, 6.175, 12.776], [0.61, 5.37, 11.102], [4.597, 10.316, 5.791], [0.81, 0.624, 8.223], [6.348, 6.304, 9.097], [1.716, 0.86, 12.033], [3.422, 7.523, 12.519], [2.168, 0.381, 9.113], [7.698, 5.417, 9.092], [7.408, 9.656, 13.171], [2.088, 4.721, 11.165], [8.907, 9.752, 19.455], [9.588, 8.907, 17.576], [7.336, 8.581, 19.957], [2.047, 0.764, 23.217], [0.894, 7.628, 18.437], [9.351, 0.884, 18.317], [3.796, 7.162, 23.649], [3.796, 9.969, 23.59], [7.294, 9.971, 23.597], [7.298, 1.913, 23.648], [3.796, 4.72, 23.595], [7.529, 3.392, 19.768], [3.983, 7.188, 15.568], [0.248, 8.925, 20.005], [9.036, 4.767, 21.641], [8.269, 3.266, 16.791], [9.045, 7.488, 21.834], [9.045, 0.766, 23.22], [5.545, 10.015, 21.636], [0.465, 1.601, 16.264], [4.333, 0.711, 19.069], [2.441, 0.046, 19.558], [7.1, 0.478, 19.496], [2.046, 6.014, 23.222], [9.793, 6.316, 18.315], [3.861, 3.761, 20.004], [9.035, 10.015, 21.635], [1.927, 6.229, 19.304], [7.294, 4.722, 23.603], [5.545, 4.766, 21.64], [5.547, 0.765, 23.221], [7.071, 8.518, 15.791], [5.651, 4.676, 19.442], [2.089, 4.134, 17.301], [3.796, 1.91, 23.647], [0.297, 3.351, 22.122], [2.601, 5.542, 15.81], [2.007, 4.298, 19.416], [2.044, 4.762, 21.639], [5.712, 3.177, 17.875], [3.798, 8.6, 22.118], [2.047, 2.236, 21.83], [5.546, 7.487, 21.836], [2.043, 10.011, 21.634], [6.247, 4.042, 16.023], [8.933, 5.042, 19.588], [0.294, 9.97, 23.587], [0.297, 7.162, 23.647], [3.725, 8.924, 20.064], [4.402, 2.947, 12.7], [0.297, 8.599, 22.117], [5.132, 8.875, 17.635], [7.296, 3.356, 22.124], [7.646, 1.941, 18.263], [7.298, 7.164, 23.65], [3.797, 3.351, 22.121], [0.136, 3.817, 19.968], [6.938, 10.318, 15.016], [0.298, 1.911, 23.646], [9.045, 6.016, 23.225], [5.548, 2.238, 21.835], [5.011, 5.953, 18.133], [5.558, 9.558, 19.456], [5.547, 6.015, 23.225], [9.046, 2.239, 21.833], [0.295, 4.72, 23.592], [7.1, 5.842, 16.091], [5.59, 7.2, 16.668], [4.422, 4.615, 15.717], [2.046, 7.485, 21.832], [1.885, 1.903, 18.964], [7.296, 8.605, 22.121], [1.842, 9.584, 17.959], [4.779, 1.509, 17.458], [9.145, 7.144, 15.835], [6.487, 2.832, 14.487], [9.847, 3.446, 14.209], [9.406, 2.427, 15.572], [0.337, 5.656, 15.274], [0.523, 9.328, 15.188], [7.216, 5.899, 19.682], [6.424, 0.939, 16.85], [1.732, 7.218, 16.698], [10.134, 10.396, 16.511], [2.735, 3.622, 12.478], [0.494, 8.874, 13.328], [3.321, 1.325, 16.434], [1.908, 2.254, 17.142], [2.843, 9.264, 15.763], [2.041, 4.437, 14.095], [8.74, 0.674, 15.451], [0.508, 10.293, 12.188]]}, "structure_after_r2SCAN": {"cell_angstrom": [10.5, 10.5, 29.0], "elements": "O Si O O O O O O O O O O O Si Si Si O O Si Si O O O O Si Si O Si Si O Si O Si O O O O Si O Si Si O O O Si O O O O O Si O O O O O O O Si O Si O Si O O Si Si Si Si O O O Hf O O Hf Hf O O O O O O O O O O O O Hf O O O Hf O Hf O O O O O O Hf O Hf O O Hf Hf Hf O O Hf O O O Hf Hf O O O O Hf O Hf Hf O Hf O Hf O Hf O O Hf Hf O O O Hf O O O Hf O Ga La O O Ga O O O O O Ga Ga Ga O Ga La O O O", "tags": "01100111000100001100110111110001100100111000001010010110000111100011001111121122222111212221111211212221112211212222112211212122112221122211121211111111111111111111", "positions_angstrom": [[9.02, 7.674, 6.232], [7.982, 8.312, 12.461], [3.193, 7.649, 10.904], [6.569, 7.898, 8.841], [5.704, 0.952, 7.883], [5.079, 0.236, 14.266], [6.917, 7.097, 12.725], [2.353, 1.212, 10.463], [7.184, 9.766, 6.294], [5.627, 4.313, 5.666], [6.888, 3.154, 7.55], [1.45, 2.352, 12.548], [9.786, 10.264, 6.191], [10.114, 6.482, 6.57], [3.222, 9.884, 6.512], [6.782, 3.162, 5.922], [9.363, 7.982, 13.301], [2.045, 7.768, 13.36], [4.653, 4.762, 6.931], [9.652, 3.538, 6.206], [5.688, 6.097, 10.549], [0.704, 6.976, 10.604], [3.261, 10.345, 8.064], [5.744, 2.362, 9.936], [5.856, 6.011, 12.148], [1.925, 7.8, 9.898], [1.696, 9.372, 9.736], [0.376, 4.668, 13.918], [9.175, 4.836, 8.828], [6.327, 1.685, 5.431], [5.993, 0.391, 6.359], [7.1, 10.482, 10.007], [4.42, 10.302, 12.855], [0.166, 2.249, 6.065], [3.303, 5.57, 6.507], [10.514, 5.429, 12.56], [5.41, 5.811, 7.897], [2.508, 6.942, 6.924], [4.978, 0.263, 11.43], [5.987, 3.061, 12.896], [7.637, 9.006, 9.508], [2.224, 7.022, 8.516], [3.272, 8.268, 6.431], [9.987, 6.098, 8.162], [8.67, 9.215, 6.722], [1.891, 0.118, 5.89], [8.26, 8.352, 10.858], [4.352, 3.371, 7.768], [6.854, 1.916, 12.093], [10.084, 5.055, 5.759], [0.534, 0.724, 6.594], [10.007, 4.568, 10.186], [1.067, 7.062, 6.212], [4.45, 8.692, 12.958], [6.461, 4.584, 12.583], [8.748, 9.251, 8.344], [8.274, 3.358, 5.35], [9.363, 3.619, 7.789], [5.638, 2.512, 8.356], [2.852, 0.188, 12.963], [6.241, 1.076, 10.839], [4.332, 6.19, 12.756], [0.62, 5.399, 11.053], [4.597, 10.316, 5.791], [0.81, 0.624, 8.223], [6.348, 6.304, 9.097], [1.702, 0.89, 11.993], [3.418, 7.536, 12.483], [2.168, 0.381, 9.113], [7.698, 5.417, 9.092], [7.403, 9.691, 13.062], [2.097, 4.744, 11.095], [8.939, 9.782, 19.289], [9.625, 8.946, 17.435], [7.362, 8.622, 19.776], [2.084, 0.816, 23.045], [0.966, 7.669, 18.297], [9.367, 0.915, 18.15], [3.833, 7.215, 23.477], [3.833, 10.022, 23.418], [7.332, 10.024, 23.425], [7.335, 1.965, 23.476], [3.834, 4.772, 23.423], [7.545, 3.418, 19.619], [3.995, 7.268, 15.438], [0.289, 8.967, 19.849], [9.074, 4.819, 21.469], [8.319, 3.341, 16.704], [9.082, 7.54, 21.661], [9.083, 0.818, 23.048], [5.582, 10.067, 21.464], [0.479, 1.671, 16.128], [4.366, 0.775, 18.914], [2.473, 0.106, 19.396], [7.148, 0.527, 19.38], [2.084, 6.066, 23.05], [9.864, 6.362, 18.187], [3.902, 3.813, 19.84], [9.073, 10.067, 21.463], [2.028, 6.271, 19.119], [7.332, 4.774, 23.431], [5.583, 4.818, 21.468], [5.585, 0.817, 23.049], [7.101, 8.588, 15.679], [5.694, 4.727, 19.289], [2.138, 4.191, 17.141], [3.833, 1.963, 23.475], [0.334, 3.403, 21.949], [2.615, 5.617, 15.662], [2.055, 4.339, 19.248], [2.081, 4.814, 21.467], [5.737, 3.227, 17.721], [3.836, 8.652, 21.946], [2.084, 2.288, 21.658], [5.584, 7.54, 21.664], [2.081, 10.063, 21.462], [6.269, 4.116, 15.9], [8.981, 5.044, 19.394], [0.331, 10.022, 23.415], [0.334, 7.215, 23.475], [3.761, 8.985, 19.896], [4.406, 2.953, 12.628], [0.334, 8.652, 21.945], [5.138, 8.927, 17.476], [7.334, 3.408, 21.952], [7.658, 1.965, 18.118], [7.335, 7.216, 23.478], [3.834, 3.403, 21.949], [0.187, 3.856, 19.812], [6.959, 10.371, 14.897], [0.335, 1.963, 23.474], [9.082, 6.069, 23.052], [5.586, 2.29, 21.663], [5.064, 6.015, 17.992], [5.588, 9.623, 19.281], [5.585, 6.068, 23.053], [9.084, 2.291, 21.661], [0.332, 4.773, 23.42], [7.137, 5.904, 15.964], [5.612, 7.259, 16.508], [4.467, 4.722, 15.581], [2.084, 7.537, 21.66], [1.927, 1.967, 18.794], [7.333, 8.657, 21.949], [1.862, 9.655, 17.806], [4.794, 1.571, 17.3], [9.18, 7.182, 15.752], [6.476, 2.813, 14.44], [9.824, 3.479, 14.074], [9.412, 2.478, 15.457], [0.342, 5.632, 15.218], [0.534, 9.401, 15.07], [7.282, 5.922, 19.517], [6.439, 0.954, 16.744], [1.723, 7.284, 16.53], [10.163, 10.459, 16.389], [2.745, 3.636, 12.394], [0.484, 8.9, 13.238], [3.346, 1.382, 16.274], [1.939, 2.319, 16.969], [2.862, 9.339, 15.597], [2.054, 4.466, 13.998], [8.752, 0.728, 15.332], [0.493, 10.328, 12.122]]}, "run_times": ["melt and quench of 2 cells with the learned potential PET-MAD, 64 runs (164 atoms): 2,254 to 5,695 s each on 4 vCPUs (AMD EPYC, Intel Xeon).", "r²SCAN relaxation, 128 runs (164 atoms): 129 to 1,368 s each on 16 vCPUs (AMD EPYC, Intel Xeon).", "HSE06 single point, 4 runs (164 atoms): 398 to 776 s each on 16 vCPUs (AMD EPYC)."]}